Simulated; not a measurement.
{"series": "interstitial O in a stack of SiO₂ on relaxed Si₀.₂₅Ge₀.₇₅(001), by its depth at interface 1, relaxed Si₀.₂₅Ge₀.₇₅(001) under SiO₂", "what_changes": "its depth, and with it the local bonds and strain, and the potential of any built-in field, which in a glass is an accident of this small cell", "about": "These values are gathered from the members' own records, and the series may have further members that aren't given here. A pair of members is compared in the methods that have both. The methods disagree on it if two put it in opposite orders, each by more than any stated margin, and it's otherwise too close to tell if one is within that margin. Signs are counted likewise. A percentage is null where the mean size is within the margin. Agreement between methods doesn't show that they're right.", "quantities": [{"quantity": "the formation energy of charge 0, in eV, with atoms exchanged with their elements", "methods_and_checks": ["Plane-wave PAW DFT, with waves that fade out about a cutoff of 510 eV and end at 561, the one k-point (¼, ¼, ¼) and 0.01 eV of Gaussian smearing. The meta-GGA r²SCAN and the screened hybrid HSE06 each relaxed all the atoms, at a fixed lattice. Each cell is a periodic stack of 200 to 350 atoms or so, and a charge's images are corrected for in a model of layered dielectrics. Each charge has the lowest form that a search found near that site with the charge kept at the defect. Where a level lies outside the stack's gap, one of its charges is only metastable, and may lie several eV over a form that gives its carrier to the bands. A layer's band edges are calculated apart, in the same functional on a k-mesh, and lined up by the potential at its inner atoms. They are the bulk material's, and lack a thin layer's confinement, though a monolayer's are those of the lone sheet. A crystal's have r²SCAN's shift from spin–orbit coupling, which nothing else has, and a glass's lie in the tails of its bands. Against 10 measured levels of dangling bonds at Si and SiC under SiO₂, HSE06 was 0.58 eV off on average (28% of the gap). That failed our check, as it did no better between like cases than predicting no change. On Si its +1/0 levels were on average 0.31 eV too low (28%), and its 0/−1 levels 0.13 eV too high (12%). On SiC those of a C adatom over a second-layer C, which may not be the measured centre, were 2.01 eV too high (62%). Against 46 measured levels of main-group defects in bulk crystals, placed in the middle of such stacks' channels, HSE06 gave a value for 43, and was 0.13 eV off on average (7% of the gap). That missed our marks, but beat predicting no change between like cases. Against 24 measured levels of transition metals placed likewise, HSE06 was 0.18 eV off on average (13% of the gap). That passed our check. Against 9 measured levels in insulators, which are less surely assigned, HSE06 gave a value for 7, and was 0.54 eV off on average (8% of the insulator's calculated gap), mostly too low. That missed our marks, but beat predicting no change between like cases. Against 36 measured valence offsets at insulators, HSE06 was 0.73 eV off on average (36% of their size), mostly too low. That missed our marks, but beat predicting no change between like cases. HSE06's isotropic hyperfine couplings were a median of 22% from 9 measured ones. That missed our marks, but beat predicting no change between like cases. On SiO₂ on relaxed Si₀.₂₅Ge₀.₇₅(001): The alloy's order has two planes of pure Ge and two of half Ge in turn, which a trend with depth will follow."], "members": [{"member": "8.9 Å into the Si₀.₂₅Ge₀.₇₅ from interface 1, relaxed Si₀.₂₅Ge₀.₇₅(001) under SiO₂ (started beside Ge63)", "note": "A cell of twice the area moves HSE06's energy of charge 0 by +0.16 eV, so the values aren't converged to better than that.", "HSE06": -2.19, "HISS": -2.4, "r²SCAN": -2.38}, {"member": "7.2 Å into the Si₀.₂₅Ge₀.₇₅ from interface 1, relaxed Si₀.₂₅Ge₀.₇₅(001) under SiO₂ (started beside Ge83)", "note": "A cell of twice the area moves HSE06's energy of charge 0 by -0.17 eV, so the values aren't converged to better than that.", "HSE06": -2.8, "HISS": -3.12, "r²SCAN": -2.97}, {"member": "1.5 Å into the Si₀.₂₅Ge₀.₇₅ from interface 1, relaxed Si₀.₂₅Ge₀.₇₅(001) under SiO₂ (started beside Ge95)", "HSE06": -3.6, "HISS": -3.95, "r²SCAN": -3.76}, {"member": "1.2 Å into the Si₀.₂₅Ge₀.₇₅ from interface 1, relaxed Si₀.₂₅Ge₀.₇₅(001) under SiO₂ (started beside O154)", "note": "In HSE06's charge −1 and −2 the defect's rebonding has left Si90 short of a bond, about 5 Å away and 2.5 Å into the Si₀.₂₅Ge₀.₇₅ from interface 1, relaxed Si₀.₂₅Ge₀.₇₅(001) under SiO₂. In charge −1 an unpaired electron is centred there. In HSE06's charge −1 and −2 the defect's rebonding has left Ge91 short of a bond, about 4 Å away and 2.2 Å into the Si₀.₂₅Ge₀.₇₅ from interface 1, relaxed Si₀.₂₅Ge₀.₇₅(001) under SiO₂. A carrier on such an atom counts as staying at the defect, but the place given and the model of the images don't follow it there. In HSE06's charge 0 the added atom has displaced one of the stack's own, which leaves O154 as the interstitial. ", "HSE06": -3.85, "HISS": -4.23, "r²SCAN": -4.04}, {"member": "0.2 Å into the Si₀.₂₅Ge₀.₇₅ from interface 1, relaxed Si₀.₂₅Ge₀.₇₅(001) under SiO₂ (started beside O143)", "HSE06": -4.35, "HISS": -4.67, "r²SCAN": -4.55}, {"member": "0.2 Å into the Si₀.₂₅Ge₀.₇₅ from interface 1, relaxed Si₀.₂₅Ge₀.₇₅(001) under SiO₂ (started beside O179)", "note": "In HSE06's charge 0 the added atom has displaced one of the stack's own, which leaves O179 as the interstitial. ", "HSE06": -4.35, "HISS": -4.67, "r²SCAN": -4.55}, {"member": "3.9 Å into the amorphous SiO₂ from interface 1, relaxed Si₀.₂₅Ge₀.₇₅(001) under SiO₂ (started beside O153)", "note": "In charge −2 the atoms ended in different forms in HSE06 and r²SCAN, so part of their difference is one of structure. In HSE06's charge 0 the added atom has pushed one of the stack's own over 2 Å away. The place given is the added atom's, and the trap may lie several Å from it.", "HSE06": 1.06, "HISS": 1.0, "r²SCAN": 0.99}], "agreement": {"margin": 0.05, "all methods": {"on_each_member's_sign": {"agree": 7, "disagree": 0}, "on_each_pair's_order": {"agree": 20, "disagree": 0, "too_close_to_tell": 1}}, "HISS against HSE06": {"on_each_member's_sign": {"agree": 7, "disagree": 0}, "on_each_pair's_order": {"agree": 20, "disagree": 0, "too_close_to_tell": 1}, "mean_difference": -0.28, "mean_absolute_difference_as_percent_of_the_mean_size": 8.8, "mean_absolute_difference_in_changes_between_members_as_percent_of_their_mean_size": 5.7}, "r²SCAN against HSE06": {"on_each_member's_sign": {"agree": 7, "disagree": 0}, "on_each_pair's_order": {"agree": 20, "disagree": 0, "too_close_to_tell": 1}, "mean_difference": -0.169, "mean_absolute_difference_as_percent_of_the_mean_size": 5.3, "mean_absolute_difference_in_changes_between_members_as_percent_of_their_mean_size": 2.3}}}, {"quantity": "the level 0/−2, in eV over the valence edge of Si₀.₂₅Ge₀.₇₅", "methods_and_checks": ["Plane-wave PAW DFT, with waves that fade out about a cutoff of 510 eV and end at 561, the one k-point (¼, ¼, ¼) and 0.01 eV of Gaussian smearing. The meta-GGA r²SCAN and the screened hybrid HSE06 each relaxed all the atoms, at a fixed lattice. Each cell is a periodic stack of 200 to 350 atoms or so, and a charge's images are corrected for in a model of layered dielectrics. Each charge has the lowest form that a search found near that site with the charge kept at the defect. Where a level lies outside the stack's gap, one of its charges is only metastable, and may lie several eV over a form that gives its carrier to the bands. A layer's band edges are calculated apart, in the same functional on a k-mesh, and lined up by the potential at its inner atoms. They are the bulk material's, and lack a thin layer's confinement, though a monolayer's are those of the lone sheet. A crystal's have r²SCAN's shift from spin–orbit coupling, which nothing else has, and a glass's lie in the tails of its bands. Against 10 measured levels of dangling bonds at Si and SiC under SiO₂, HSE06 was 0.58 eV off on average (28% of the gap). That failed our check, as it did no better between like cases than predicting no change. On Si its +1/0 levels were on average 0.31 eV too low (28%), and its 0/−1 levels 0.13 eV too high (12%). On SiC those of a C adatom over a second-layer C, which may not be the measured centre, were 2.01 eV too high (62%). Against 46 measured levels of main-group defects in bulk crystals, placed in the middle of such stacks' channels, HSE06 gave a value for 43, and was 0.13 eV off on average (7% of the gap). That missed our marks, but beat predicting no change between like cases. Against 24 measured levels of transition metals placed likewise, HSE06 was 0.18 eV off on average (13% of the gap). That passed our check. Against 9 measured levels in insulators, which are less surely assigned, HSE06 gave a value for 7, and was 0.54 eV off on average (8% of the insulator's calculated gap), mostly too low. That missed our marks, but beat predicting no change between like cases. Against 36 measured valence offsets at insulators, HSE06 was 0.73 eV off on average (36% of their size), mostly too low. That missed our marks, but beat predicting no change between like cases. HSE06's isotropic hyperfine couplings were a median of 22% from 9 measured ones. That missed our marks, but beat predicting no change between like cases. On SiO₂ on relaxed Si₀.₂₅Ge₀.₇₅(001): The alloy's order has two planes of pure Ge and two of half Ge in turn, which a trend with depth will follow."], "members": [{"member": "in charge 0, 1.2 Å into the Si₀.₂₅Ge₀.₇₅ from interface 1, relaxed Si₀.₂₅Ge₀.₇₅(001) under SiO₂; in charge −2, 0.2 Å into the Si₀.₂₅Ge₀.₇₅ from interface 1, relaxed Si₀.₂₅Ge₀.₇₅(001) under SiO₂ (started beside O154)", "note": "In HSE06's charge −1 and −2 the defect's rebonding has left Si90 short of a bond, about 5 Å away and 2.5 Å into the Si₀.₂₅Ge₀.₇₅ from interface 1, relaxed Si₀.₂₅Ge₀.₇₅(001) under SiO₂. In charge −1 an unpaired electron is centred there. In HSE06's charge −1 and −2 the defect's rebonding has left Ge91 short of a bond, about 4 Å away and 2.2 Å into the Si₀.₂₅Ge₀.₇₅ from interface 1, relaxed Si₀.₂₅Ge₀.₇₅(001) under SiO₂. A carrier on such an atom counts as staying at the defect, but the place given and the model of the images don't follow it there. In HSE06's charge 0 the added atom has displaced one of the stack's own, which leaves O154 as the interstitial. ", "HSE06": 1.65, "HISS": 2.0, "TASK": 1.68, "r²SCAN": 1.39}, {"member": "in charge 0, 3.9 Å into the amorphous SiO₂ from interface 1, relaxed Si₀.₂₅Ge₀.₇₅(001) under SiO₂; in charge −2, 4.4 Å into the amorphous SiO₂ from interface 1, relaxed Si₀.₂₅Ge₀.₇₅(001) under SiO₂ (started beside O153)", "note": "In charge −2 the atoms ended in different forms in HSE06 and r²SCAN, so part of their difference is one of structure. In HSE06's charge 0 the added atom has pushed one of the stack's own over 2 Å away. The place given is the added atom's, and the trap may lie several Å from it.", "HSE06": 0.32, "HISS": 0.6, "TASK": 0.03, "r²SCAN": -0.02}], "agreement": {"margin": 0.05, "HISS against HSE06": {"on_each_member's_sign": {"agree": 2, "disagree": 0}, "on_each_pair's_order": {"agree": 1, "disagree": 0}, "mean_difference": 0.315, "mean_absolute_difference_as_percent_of_the_mean_size": 32.0, "mean_absolute_difference_in_changes_between_members_as_percent_of_their_mean_size": 5.3}, "TASK against HSE06": {"on_each_member's_sign": {"agree": 1, "disagree": 0, "too_close_to_tell": 1}, "on_each_pair's_order": {"agree": 1, "disagree": 0}, "mean_difference": -0.13, "mean_absolute_difference_as_percent_of_the_mean_size": 16.2, "mean_absolute_difference_in_changes_between_members_as_percent_of_their_mean_size": 24.1}, "r²SCAN against HSE06": {"on_each_member's_sign": {"agree": 1, "disagree": 0, "too_close_to_tell": 1}, "on_each_pair's_order": {"agree": 1, "disagree": 0}, "mean_difference": -0.3, "mean_absolute_difference_as_percent_of_the_mean_size": 30.5, "mean_absolute_difference_in_changes_between_members_as_percent_of_their_mean_size": 6.0}}}, {"quantity": "the formation energy of charge −2, in eV, with atoms exchanged with their elements and the Fermi level at the valence edge of Si₀.₂₅Ge₀.₇₅", "methods_and_checks": ["Plane-wave PAW DFT, with waves that fade out about a cutoff of 510 eV and end at 561, the one k-point (¼, ¼, ¼) and 0.01 eV of Gaussian smearing. The meta-GGA r²SCAN and the screened hybrid HSE06 each relaxed all the atoms, at a fixed lattice. Each cell is a periodic stack of 200 to 350 atoms or so, and a charge's images are corrected for in a model of layered dielectrics. Each charge has the lowest form that a search found near that site with the charge kept at the defect. Where a level lies outside the stack's gap, one of its charges is only metastable, and may lie several eV over a form that gives its carrier to the bands. A layer's band edges are calculated apart, in the same functional on a k-mesh, and lined up by the potential at its inner atoms. They are the bulk material's, and lack a thin layer's confinement, though a monolayer's are those of the lone sheet. A crystal's have r²SCAN's shift from spin–orbit coupling, which nothing else has, and a glass's lie in the tails of its bands. Against 10 measured levels of dangling bonds at Si and SiC under SiO₂, HSE06 was 0.58 eV off on average (28% of the gap). That failed our check, as it did no better between like cases than predicting no change. On Si its +1/0 levels were on average 0.31 eV too low (28%), and its 0/−1 levels 0.13 eV too high (12%). On SiC those of a C adatom over a second-layer C, which may not be the measured centre, were 2.01 eV too high (62%). Against 46 measured levels of main-group defects in bulk crystals, placed in the middle of such stacks' channels, HSE06 gave a value for 43, and was 0.13 eV off on average (7% of the gap). That missed our marks, but beat predicting no change between like cases. Against 24 measured levels of transition metals placed likewise, HSE06 was 0.18 eV off on average (13% of the gap). That passed our check. Against 9 measured levels in insulators, which are less surely assigned, HSE06 gave a value for 7, and was 0.54 eV off on average (8% of the insulator's calculated gap), mostly too low. That missed our marks, but beat predicting no change between like cases. Against 36 measured valence offsets at insulators, HSE06 was 0.73 eV off on average (36% of their size), mostly too low. That missed our marks, but beat predicting no change between like cases. HSE06's isotropic hyperfine couplings were a median of 22% from 9 measured ones. That missed our marks, but beat predicting no change between like cases. On SiO₂ on relaxed Si₀.₂₅Ge₀.₇₅(001): The alloy's order has two planes of pure Ge and two of half Ge in turn, which a trend with depth will follow."], "members": [{"member": "0.2 Å into the Si₀.₂₅Ge₀.₇₅ from interface 1, relaxed Si₀.₂₅Ge₀.₇₅(001) under SiO₂ (started beside O154)", "note": "In HSE06's charge −1 and −2 the defect's rebonding has left Si90 short of a bond, about 5 Å away and 2.5 Å into the Si₀.₂₅Ge₀.₇₅ from interface 1, relaxed Si₀.₂₅Ge₀.₇₅(001) under SiO₂. In charge −1 an unpaired electron is centred there. In HSE06's charge −1 and −2 the defect's rebonding has left Ge91 short of a bond, about 4 Å away and 2.2 Å into the Si₀.₂₅Ge₀.₇₅ from interface 1, relaxed Si₀.₂₅Ge₀.₇₅(001) under SiO₂. A carrier on such an atom counts as staying at the defect, but the place given and the model of the images don't follow it there. In HSE06's charge 0 the added atom has displaced one of the stack's own, which leaves O154 as the interstitial. ", "HSE06": -0.55, "HISS": -0.24, "r²SCAN": -1.25}, {"member": "4.4 Å into the amorphous SiO₂ from interface 1, relaxed Si₀.₂₅Ge₀.₇₅(001) under SiO₂ (started beside O153)", "note": "In charge −2 the atoms ended in different forms in HSE06 and r²SCAN, so part of their difference is one of structure. In HSE06's charge 0 the added atom has pushed one of the stack's own over 2 Å away. The place given is the added atom's, and the trap may lie several Å from it.", "HSE06": 1.71, "HISS": 2.2, "r²SCAN": 0.96}], "agreement": {"margin": 0.05, "all methods": {"on_each_member's_sign": {"agree": 2, "disagree": 0}, "on_each_pair's_order": {"agree": 1, "disagree": 0}}, "HISS against HSE06": {"on_each_member's_sign": {"agree": 2, "disagree": 0}, "on_each_pair's_order": {"agree": 1, "disagree": 0}, "mean_difference": 0.4, "mean_absolute_difference_as_percent_of_the_mean_size": 35.4, "mean_absolute_difference_in_changes_between_members_as_percent_of_their_mean_size": 8.0}, "r²SCAN against HSE06": {"on_each_member's_sign": {"agree": 2, "disagree": 0}, "on_each_pair's_order": {"agree": 1, "disagree": 0}, "mean_difference": -0.725, "mean_absolute_difference_as_percent_of_the_mean_size": 64.2, "mean_absolute_difference_in_changes_between_members_as_percent_of_their_mean_size": 2.2}}}]}